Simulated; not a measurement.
{"formula": "Ag2ZnNiF6", "space_group": "P-1", "property": "dielectric response", "method": {"name": "r²SCAN+U (U = 2.4 eV on Ni) finite displacements for the vibrations and the Born charges, by forces and Berry phases, and HSE06 perturbation theory for the electronic permittivity, at 0 K, in its magnetic order", "program": "dft", "known_error": "In our tests of this method on magnetic insulators in which HSE06 gave a value, most of them with a U, the electronic permittivity was typically 5% from the measured one (12 crystals, whose mean errors reached 10%), and the static one typically 7% (15, many measured at room temperature, whose mean errors reached 21%)."}, "notes": ["Perturbation theory here doesn't take r²SCAN with spin, so the electronic permittivity is HSE06's, on the same structure.", "The indices and the reflectance, at normal incidence, hold well below the gap and above the vibrations, and the polarisability is by Clausius and Mossotti's relation. A single permittivity is a mean over directions, and the single index and the reflectance follow from the mean electronic permittivity. The principal indices are listed lowest first, and the birefringence is their spread.", "Tensors have x along a and y in the plane of a and b, and a Born tensor is that of the atom at its site's listed position, with a row for each direction of the field. An element's sites are numbered in the structure's order.", "The listed frequencies are harmonic, at Γ and transverse, with each degenerate set given once. Stability away from Γ wasn't calculated.", "The remaining notes are on the crystal's structure and ground state.", "The crystal's structure is within 0.1 Å of space group C2/m.", "In our tests on five chlorides and bromides, the gap in r²SCAN with a U was up to 1.5 eV too narrow. We have tested no fluoride, whose gap may be several eV too narrow.", "r²SCAN+U can choose the wrong magnetic order, or give one to a crystal that really has none."], "values": {"static_permittivity": 8.62, "electronic_permittivity": 2.71, "ionic_permittivity": 5.91, "refractive_index": 1.64, "principal_refractive_indices": [1.641, 1.643, 1.651], "birefringence": 0.01, "reflectance_below_the_gap": 0.059, "electronic_polarisability_Å3_per_formula_unit": 10.6, "static_permittivity_tensor": [[8.67, -0.14, -1.26], [-0.14, 8.62, 1.27], [-1.26, 1.27, 8.55]], "electronic_permittivity_tensor": [[2.7, -0.01, 0.01], [-0.01, 2.7, -0.01], [0.01, -0.01, 2.72]], "born_charges_e": [{"site": "Ag", "mean": 1.41, "tensor": [[1.38, -0.06, 0.04], [-0.06, 1.38, -0.04], [0.04, -0.04, 1.47]]}, {"site": "Zn", "mean": 2.39, "tensor": [[2.41, 0.01, 0.02], [0, 2.38, 0.01], [0.02, 0, 2.39]]}, {"site": "Ni", "mean": 2.19, "tensor": [[2.18, 0.01, 0], [0.01, 2.21, -0.03], [0, -0.02, 2.19]]}, {"site": "F1", "mean": -1.22, "tensor": [[-1.31, -0.24, -0.07], [-0.24, -1.28, 0.05], [-0.07, 0.05, -1.07]]}, {"site": "F2", "mean": -1.24, "tensor": [[-1.07, 0.03, 0.01], [0.03, -1.07, 0.01], [0.02, 0, -1.59]]}, {"site": "F3", "mean": -1.24, "tensor": [[-1.29, 0.27, 0.01], [0.27, -1.32, -0.01], [0, 0, -1.1]]}], "infrared_active_frequencies_cm-1": [83, 95, 124, 147, 173, 188, 196, 220, 238, 252, 268, 287, 424, 431, 442], "permittivity_that_each_adds": [1.07, 0.6, 0.11, 0.04, 0.05, 1.18, 0.95, 0.76, 0.01, 0.04, 0.17, 0.36, 0.22, 0.19, 0.16], "other_optical_frequencies_cm-1": [42, 58, 69, 79, 101, 187, 240, 247, 284, 330, 333, 518], "highest_polar_longitudinal_frequency_cm-1": 503}, "structure": {"cell": {"a": 5.557, "b": 5.554, "c": 5.568, "alpha": 119.73, "beta": 119.22, "gamma": 90.76}, "sites": [["Ag", "2i", 0.2562, 0.7493, 0.5053], ["Zn", "1a", 0, 0, 0], ["Ni", "1e", 0.5, 0.5, 0], ["F", "2i", 0.163, 0.2585, 0.9193], ["F", "2i", 0.295, 0.2947, 0.5023], ["F", "2i", 0.3016, 0.7993, 0.0005]], "relaxed_in": "r²SCAN+U (U = 2.4 eV on Ni)", "starting_structure": "a calculated one from the Alexandria database"}, "ground_state": {"method": "r²SCAN+U", "program": "dft", "energy_above_hull_meV_per_atom": 1, "magnetic_order": "antiferromagnetic"}, "notes_on_the_results": {"notes": ["Of the 5.91 that the ions add to the mean permittivity, 1.18 comes from the vibration at 188 cm⁻¹ (kinetic energy 70% F and 27% Zn), 1.07 from that at 83 cm⁻¹ (47% Ag, 30% F, 12% Zn and 11% Ni) and 0.95 from that at 196 cm⁻¹ (53% F and 40% Zn). The polar vibrations' mean frequency, weighted by what each adds and taken over inverse squares, is 136 cm⁻¹.", "The lowest optical vibration's kinetic energy is 88% F and 12% Ag, and the highest one's 100% F.", "The structure's symmetry forbids piezoelectricity.", "For comparison, the crystal was relaxed again and calculated wholly in PBEsol, with a U of 6.2 eV on Ni. Its volume there is 0.2% smaller, and its space group is C2/m. Its gap on the k-mesh is then 1.55 eV. That gives a mean electronic permittivity of 3.22 and a static one of 9.85, with the lowest vibration at 50 cm⁻¹. That relaxation, and any run in PBEsol with phonons or Berry phases, count in this record's times, but not in its values."]}, "run_times": {"this_property": ["r²SCAN+U finite-difference Γ-point phonons with their ground state (20 atoms, 64 k-points, spin-polarised): 18 min on 16 vCPUs (Intel Xeon).", "r²SCAN+U single point with Berry-phase polarisation, 31 runs (20 atoms, 144 k-points, spin-polarised): 37 s to 1.7 min each on 16 vCPUs (Intel Xeon), summing to 31 min.", "HSE06 single point (20 atoms, 24 k-points, spin-polarised): 66 s on 16 vCPUs (Intel Xeon).", "HSE06 DFPT permittivity and Born charges with their ground state (20 atoms, 24 k-points, further k-points of its own for the field's response, spin-polarised): 13 min on 32 vCPUs (Intel Xeon).", "PBEsol+U single point (20 atoms, 36 k-points, spin-polarised): 22 s on 4 vCPUs (AMD EPYC).", "PBEsol+U single point (20 atoms, 150 k-points, spin-polarised): 25 s on 16 vCPUs (AMD EPYC).", "PBEsol+U relaxation (20 atoms, 36 k-points, spin-polarised, 5 steps): 15 s on 16 vCPUs (AMD EPYC).", "PBEsol+U single point with band energies, 2 runs (20 atoms, 150 k-points, spin-polarised): 23 s (bands at 14 k-points) and 48 s (bands at 143 k-points) on 16 vCPUs (AMD EPYC).", "PBEsol+U DFPT Γ-point phonons, permittivity and Born charges with their ground state (20 atoms, 64 k-points, further k-points of its own for the field's response, spin-polarised): 6.5 min on 16 vCPUs (Intel Xeon).", "Together these used 23 vCPU-hours."]}}